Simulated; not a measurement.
{"title": "Selective deposition: the packing of a layer of EtOH [ethanol] on methylated amorphous SiO₂ (a model of SiOCH), with 2.8 Si–CH₃ and 1.4 OH per nm²", "series": [{"series": "Selective deposition: a layer of EtOH [ethanol] on each surface", "what_changes": "the surface"}, {"series": "Selective deposition: a layer of each inhibitor on methylated amorphous SiO₂ (a model of SiOCH), with 2.8 Si–CH₃ and 1.4 OH per nm²", "what_changes": "the inhibitor"}], "layer": "a layer of C₂H₅O and H from EtOH, held by O–Si bonds, in which each molecule has opened one of the face's own bonds", "equation": "EtOH → C₂H₅O* + H*", "notation": "A star marks what is bound to the surface. The bonds to the face that are named or listed are only those of each molecule's largest fragment.", "method": {"slab": "The slab was cut from a glass that the learned potential PET-MAD-S 1.6 quenched from the melt, and that r²SCAN+rVV10 relaxed to zero stress. Its lower part is held, and the cut bonds there are capped with H or OH. That potential chose which silanols to condense, and CH₃ then took the place of four of the six OH that were left. One OH lies in the open, and the other is sheltered, on a Si that also bears a CH₃. r²SCAN+rVV10 relaxed that, and found none of a learned potential's annealed forms lower. For this record DFT relaxed all but the 34 held atoms of the slab's 109 (Si₂₉C₄H₂₀O₅₆), in a periodic cell of 12.05 by 12.04 Å at 91° (1.45 nm²) that is 30 Å high.", "dft": "Plane-wave PAW DFT, with a cutoff of 540 eV (around which the plane waves fade out), the Γ point alone, Gaussian smearing of 0.01 eV and a dipole correction. Each gas is one molecule in a box, at the same cutoff. Structures were converged on r²SCAN+rVV10's own forces, nearly always to 0.04 eV/Å, and to 0.1 unless a doubt says otherwise, by our optimiser, in which a learned potential only chooses the next point. Each energy is then a single point with a search for lower electronic states, magnetic ones included. The values in HSE06-D3(BJ), optB88-vdW, rev-vdW-DF2 and ωB97M-V are such single points on r²SCAN+rVV10's structures, and not those methods' own minima or saddles.", "form": "Its form is the product of a first reaction on the clean face: scission of its O–H bond. Our rule on r²SCAN+rVV10's rates picked it as the likeliest to last, of the forms that were calculated. Each molecule adds across a bond of the face's, which opens. The first takes the best of those, which may be a strained one.", "search": "Molecules were added one at a time, from 477 starts in all, which the potential PET-MAD (PET-MAD-S 1.6, learned from r²SCAN without spin), with D3(BJ) added, relaxed and ranked. In that search each took the lowest site that was left, and the earlier ones kept theirs, though DFT may have preferred other sites at each coverage. The best were also annealed from 450 K with a second learned potential. At each listed coverage DFT took a few steps from the best few of each search, and relaxed the lowest. A lower packing may exist."}, "known_errors": ["This method's transition states missed our check against measurements: r²SCAN+rVV10 put 18 of 19, mostly of small molecules on silicon and metals, lower against the gas than experiments do, and was off by 0.38 eV on average (76% of their mean size, or 3.7 decades in a rate at 250 °C), and rev-vdW-DF2 by 0.30 eV (59%). A second check judged r²SCAN+rVV10's mean errors by pass marks that we fixed beforehand. Its measurements are mostly of small molecules, and its desorptions mostly of weakly bound ones, near 200 K. The 55 free-energy barriers to desorption from metals were 22% off, mostly too high, which passes, but is no better than guessing one value for all (rev-vdW-DF2 was 30% off, mostly too low, and misses). Without Au and Ag r²SCAN+rVV10's error is 32%, which would miss. The 31 on bare oxides and graphite were 18% off, which passes (rev-vdW-DF2 was 29% off, and misses). The 20 prefactors of desorption were 1.5 decades off, mostly too high, which only just passes, but is no better than guessing one value for all. The 16 free-energy barriers to a first reaction on metals were 26% off, mostly too low, which misses (rev-vdW-DF2 was 26% off, mostly too low, and misses). The 14 free-energy barriers to a layer's decomposition on metals were 51% off, mostly too high, which misses, and is no better than guessing one value for all (rev-vdW-DF2 was 50% off, and misses). The worst was four times too high, in a perfect layer that left its fragments no free site, and 3 more layers gave no value. The 10 chances that a precursor reacts at a collision were 4.2 decades off, too high in 8, which misses, and is no better than guessing one value for all (rev-vdW-DF2 was 4.0 decades off, too high in 8, and misses). About half of those references are our estimates from the dose that saturates a face, whereas the calculation is for its best site. The 12 chances that H₂ or CH₄ reacts at a collision with a metal were 1.6 decades off, too high in 12, which passes (rev-vdW-DF2 was 1.0 decades off, too high in 10, and passes). The 43 full layers' densities were 27% off, which misses. On metals the outcome was right for 42 of 43 molecules that react on heating, and 18 of 27 that leave whole, which misses. Another 5 of its slowest cases hadn't ended. No rate was checked for a precursor of Mo, Ru or Hf, on a native oxide, or for any precursor on a layer.", "Of 30 random early layers that were searched again, twice as hard and from another seed, 28 (nine on conductors) were compared in r²SCAN+rVV10, as the other two had since been given another form. The full layer's count changed in 10 (36%), by one molecule in seven and by two in three, so its density is rough. At the same coverage the mean energy of adding moved by 0.05 eV on average (4% of its mean size), either way. The first molecule's moved by over 0.1 eV in five, and by 0.69 eV (32%) at most.", "This is one patch of 1.5 nm² of one glass, whose sites differ from each other and from other patches'. It has strained small rings, and hollows about 5 Å deep. Its methyls are all on top, where a real low-k film also has them inside, and often pores.", "Every molecule takes one form, that of the first on the clean face, and counts only if it lies about as close to the face as that. Later reactions, such as further bonds to the face or cross-links, are left out, as are the barriers to adding each molecule. The cell holds a whole number of molecules, so the density comes in steps of 0.69 per nm². A real layer has disorder and gaps that so small a cell can't show.", "Energies are electronic ones, extrapolated to no smearing, with no zero-point, thermal or entropy terms and no spin–orbit coupling. They hold for this slab and coverage, and the slab's size wasn't varied for this case.", "These are calculated steps on ideal slabs, and no forecast of whether or where a film grows, even where the methods agree. A rule that we built on such steps called 22 of 50 published cases of selective deposition rightly (44%), where always saying “no selectivity” gets 25.", "The SiOCH slab may not be in its lowest form. "], "coverages": {"about": "An energy of adding is the equation's, for each molecule that was added since the row before, and is negative where that is favourable. Heights are those of each molecule's top atom above the clean face's four highest heavy atoms. The hidden share and the widest opening (a circle's diameter) are of the molecules' van der Waals spheres, seen from straight above. The spacing is the mean distance to the nearest molecule's foot. Charges are Bader's, for each molecule's largest fragment. All but the energies are r²SCAN+rVV10's.", "in_order": [{"molecules": 0, "per_nm2": 0.0, "protons_on_the_face": {"O–H": 2}, "dipole_e_Å": -0.13, "levels_from_the_vacuum_eV": {"highest_filled": -7.73, "lowest_empty": -1.43}}, {"molecules": 1, "per_nm2": 0.7, "bonds_to_the_face": {"O–Si": {"for_each_molecule": 1.0, "mean_Å": 1.64}}, "hydrogen_bonds": {"the face's O–H to its O": {"for_each_molecule": 1.0, "mean_Å": 2.01}}, "heights_Å": [1.9], "spacing_Å": 12.0, "hidden_share": 0.15, "widest_opening_Å": 10.2, "charge_e": -0.83, "protons_on_the_face": {"O–H": 3}, "dipole_e_Å": 0.18, "levels_from_the_vacuum_eV": {"highest_filled": -7.09, "lowest_empty": -1.1}}, {"molecules": 2, "per_nm2": 1.4, "bonds_to_the_face": {"O–Si": {"for_each_molecule": 1.0, "mean_Å": 1.63}}, "hydrogen_bonds": {"the face's O–H to its O": {"for_each_molecule": 0.5, "mean_Å": 1.77}}, "heights_Å": [1.9, 3.0], "spacing_Å": 5.7, "hidden_share": 0.28, "widest_opening_Å": 7.9, "charge_e": -0.82, "protons_on_the_face": {"O–H": 4}, "dipole_e_Å": 0.21, "levels_from_the_vacuum_eV": {"highest_filled": -6.86, "lowest_empty": -1.01}}, {"molecules": 3, "per_nm2": 2.1, "bonds_to_the_face": {"O–Si": {"for_each_molecule": 1.0, "mean_Å": 1.63}}, "hydrogen_bonds": {"the face's O–H to its O": {"for_each_molecule": 0.3, "mean_Å": 1.73}}, "heights_Å": [2.1, 3.1, 3.5], "spacing_Å": 4.4, "hidden_share": 0.4, "widest_opening_Å": 6.9, "charge_e": -0.82, "protons_on_the_face": {"O–H": 5}, "dipole_e_Å": 0.17, "levels_from_the_vacuum_eV": {"highest_filled": -6.65, "lowest_empty": -1.13}}, {"molecules": 4, "per_nm2": 2.8, "bonds_to_the_face": {"O–Si": {"for_each_molecule": 1.0, "mean_Å": 1.63}}, "hydrogen_bonds": {"the face's O–H to its O": {"for_each_molecule": 0.5, "mean_Å": 1.76}}, "heights_Å": [0.8, 2.4, 2.6, 2.9], "spacing_Å": 5.6, "hidden_share": 0.53, "widest_opening_Å": 4.1, "charge_e": -0.82, "protons_on_the_face": {"O–H": 6}, "dipole_e_Å": 0.12, "levels_from_the_vacuum_eV": {"highest_filled": -6.8, "lowest_empty": -1.02}}, {"molecules": 5, "is": "the full layer", "bonds_to_the_face": {"O–Si": {"for_each_molecule": 1.0, "mean_Å": 1.63}}, "hydrogen_bonds": {"the face's O–H to its O": {"for_each_molecule": 0.4, "mean_Å": 1.77}}, "heights_Å": [0.8, 2.4, 2.6, 2.7, 3.5], "spacing_Å": 4.0, "hidden_share": 0.6, "widest_opening_Å": 4.0, "charge_e": -0.83, "protons_on_the_face": {"O–H": 7}, "dipole_e_Å": 0.15, "levels_from_the_vacuum_eV": {"highest_filled": -6.73, "lowest_empty": -1.01}}, {"molecules": 6, "per_nm2": 4.1, "is": "one more than the full layer", "bonds_to_the_face": {"O–Si": {"for_each_molecule": 1.0, "mean_Å": 1.64}}, "hydrogen_bonds": {"the face's O–H to its O": {"for_each_molecule": 0.3, "mean_Å": 1.71}}, "heights_Å": [0.8, 2.7, 2.8, 3.3, 5.0, 5.4], "spacing_Å": 3.6, "hidden_share": 0.74, "widest_opening_Å": 3.0, "charge_e": -0.83, "protons_on_the_face": {"O–H": 8}, "dipole_e_Å": 0.23, "levels_from_the_vacuum_eV": {"highest_filled": -6.56, "lowest_empty": -0.98}}]}, "full_layer": {"criterion": "By our own criterion the layer is full once further molecules would each gain over 0.8 eV less than the first, on average. That includes 0.3 eV, as its first molecule lies deeper than in the separate calculation on the clean face. The rest is the least limit that we use.", "count_by_each_method_among_the_listed_coverages": {"r²SCAN+rVV10": 5, "rev-vdW-DF2": 5, "optB88-vdW": 5, "HSE06-D3(BJ)": 5, "ωB97M-V": 5}}, "values": [{"quantity": "the energy of adding the first molecule", "eV": {"r²SCAN+rVV10": -1.29, "rev-vdW-DF2": -1.25, "optB88-vdW": -1.39, "HSE06-D3(BJ)": -1.29, "ωB97M-V": -1.29}, "agreement": "The slab's 5 methods with dispersion agree on the sign, and span 0.14 eV, or 11% of r²SCAN+rVV10's value."}, {"quantity": "the mean energy of adding a molecule, up to the full layer", "eV": {"r²SCAN+rVV10": -0.83, "rev-vdW-DF2": -0.78, "optB88-vdW": -0.93, "HSE06-D3(BJ)": -0.8, "ωB97M-V": -0.83}, "agreement": "The slab's 5 methods with dispersion agree on the sign, and span 0.15 eV, or 18% of r²SCAN+rVV10's value."}], "structure": {"about": "The full layer as r²SCAN+rVV10 relaxed it, in Å, without the hydrogens on carbon. The vacuum lies along +z.", "cell_in_the_plane": [[12.05, 0.0], [-0.18, 12.04]], "molecules": ["C 0.44 4.34 18.11; C -0.01 5.08 16.87; O -0.94 6.10 17.26; H 10.84 6.91 12.21", "C 9.13 2.18 17.40; C 9.25 0.75 16.94; O 9.26 0.68 15.50; H 6.08 2.22 15.96", "C 5.51 12.72 18.91; C 4.96 11.43 18.32; O 5.91 10.81 17.47; H 5.07 -0.58 12.68", "C 3.89 8.01 17.81; C 4.00 7.16 16.57; O 4.58 7.86 15.48; H 3.57 13.09 13.50", "C 3.00 1.55 16.16; C 2.91 2.61 15.09; O 4.00 2.47 14.13; H 7.34 0.59 15.14"], "atoms_of_the_face_that_they_are_bonded_to": "O 5.73 10.98 12.56; O 3.25 12.25 13.06; Si 3.90 9.10 14.67; O 11.34 6.08 12.28; Si 5.96 10.90 15.83; Si 10.61 0.57 14.61; Si 5.33 3.44 14.34; O 6.41 0.43 15.38; O 5.88 3.17 15.85; Si 10.75 7.44 16.39"}, "notes_on_the_results": {"doubts": ["By r²SCAN+rVV10 this form wouldn't be taken up in 100 s at 100 Pa and then stay for a second, between 100 and 300 °C, so the layer may not form."]}, "run_times": ["search for a layer's packing with the learned potential PET-MAD and D3(BJ), 6 runs (118 to 163 atoms): 407 to 646 s each on 32 vCPUs (AMD EPYC).", "r²SCAN+rVV10 relaxation, with the learned potential PET-MAD choosing the steps, 3 runs (109 to 145 atoms): 17 to 266 s each on 16 vCPUs (AMD EPYC).", "r²SCAN+rVV10 single point, with a search for lower electronic states, 9 runs (109 to 163 atoms): 53 to 88 s each on 16 vCPUs (AMD EPYC).", "anneals by molecular dynamics, and relaxations with a learned potential, and not DFT, 6 runs (118 to 163 atoms): 128 to 150 s each on one shared H100.", "r²SCAN+rVV10 start of a relaxation, with the learned potential PET-MAD choosing the steps, 30 runs (118 to 163 atoms): 31 to 172 s each on 16 vCPUs (AMD EPYC, Intel Xeon).", "r²SCAN+rVV10 relaxation of a molecule in the DFT code, with the learned potential PET-MAD choosing the steps (9 atoms): 31 s on 8 vCPUs (AMD EPYC).", "r²SCAN+rVV10 single point of a molecule in the DFT code, with a search for lower electronic states (9 atoms): 17 s on 8 vCPUs (AMD EPYC).", "search for a layer's weakest molecule with the learned potential PET-MAD and D3(BJ) (154 atoms): 214 s on 16 vCPUs (AMD EPYC).", "rev-vdW-DF2 single point, with a search for lower electronic states, 7 runs (109 to 163 atoms): 33 to 65 s each on 16 vCPUs (AMD EPYC).", "optB88-vdW single point, with a search for lower electronic states, 7 runs (109 to 163 atoms): 44 to 69 s each on 16 vCPUs (AMD EPYC, Intel Xeon).", "HSE06-D3(BJ) single point, with a search for lower electronic states, 7 runs (109 to 163 atoms): 12 to 17 s each on one H200.", "ωB97M-V single point, with a search for lower electronic states, 7 runs (109 to 163 atoms): 24 to 27 s each on one H200.", "rev-vdW-DF2 single point of a molecule in the DFT code, with a search for lower electronic states (9 atoms): 14 s on 8 vCPUs (AMD EPYC).", "optB88-vdW single point of a molecule in the DFT code, with a search for lower electronic states (9 atoms): 14 s on 8 vCPUs (AMD EPYC).", "HSE06-D3(BJ) single point of a molecule in the DFT code, with a search for lower electronic states (9 atoms): 16 s on 8 vCPUs (AMD EPYC).", "ωB97M-V single point of a molecule in the DFT code, with a search for lower electronic states (9 atoms): 41 s on 8 vCPUs (AMD EPYC)."]}